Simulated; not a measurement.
{"subject": "Diffusion of one Hf adatom on Ir(111)", "series": ["Adatoms on Ir(111), in which the adatom changes", "Hf adatoms on metals' close-packed faces, in which the substrate's metal changes"], "substrate": "The cell has Ir₆₄ and one adatom, in 10.84 × 10.84 Å at 60°, and is 22.1 Å high. It was cut from the fcc crystal (a = 3.834 Å in r²SCAN+rVV10), with close-packed rows along x, and its lowest 32 atoms are held. The clean slab was relaxed in each semilocal method, also from one random shake, which found nothing lower by over 0.02 eV. No other reconstruction was tried, whatever the real face does.", "method": {"r²SCAN+rVV10": "Plane-wave PAW in the DFT code, with a cutoff of 570 eV (the middle of a smooth one), 3 × 3 k-points centred on Γ, Gaussian smearing of 0.15 eV extrapolated to zero, and a dipole correction. Sites and saddles were run without spin, unless a test of each found a lower magnetic state. Each site and saddle is converged to 0.03 eV/Å on DFT's own forces, and each saddle's DFT curvature along its path is negative or nearly zero, unless a doubt says otherwise. Forces had an SCF tolerance of 1e-6 eV an atom, which is looser than the default. Each energy had the default, and the program's search for lower electronic states.", "PBEsol": "Converged in the same way at its own lattice constant (-0.1%), with a cutoff of 420 eV. Its points began at r²SCAN+rVV10's, and it had no search of its own for other sites or paths.", "RPBE": "Converged in the same way at its own lattice constant (+1.4%), with a cutoff of 420 eV. Its points began at r²SCAN+rVV10's, and it had no search of its own for other sites or paths.", "search": "The learned potential PET-MAD-S v1.6.0 and then PET-OMat-S v1.0.0, corrected to this case's 11 r²SCAN+rVV10 points, proposed the structures. From 6 unlike places it found 2 sites and traced 2 paths between sites, and 4 exchanges with one surface atom, of which DFT followed the lowest if it came within about 0.6 eV of the hops. Every energy here is DFT's, but which sites a saddle joins, and the stability of each point in other directions, rest on that corrected potential. An exchange that DFT didn't follow can still end far below the adatom's lowest site.", "left_out": "The energies have no zero-point or thermal part, and no spin–orbit coupling. The cell is neutral, and the surface has no defects but those named."}, "known_errors": ["Against 87 measured barriers on flat faces, mostly of metals, r²SCAN+rVV10's median error is 26% (0.08 eV), more often too high than too low, which misses our mark of 20%. Between cases that share an adatom or a substrate and differ by over 0.1 eV, it has the right order in 169 of 186 pairs, with a mean error of 47% of the mean difference. The measurements have errors too, and those of different laboratories sometimes differ severalfold. On the 67 that all three have, the median errors are 25% in r²SCAN+rVV10, 26% in PBEsol and 19% in RPBE.", "Against 26 measured adsorption energies of metal atoms, nearly all on metals, r²SCAN+rVV10's median error is 26% (0.53 eV; always guessing the measured median gives 15%), and it binds too strongly in 21. That misses our mark of 10%.", "A harder search from other starts, begun on another potential, was made for 24 random cases of this sort. It changed none of 31 barriers by over 0.03 eV, and 2 more had a value in only one of the searches. Rearranged structures are only met by chance, and it met one over 0.1 eV below the usual search's lowest in 1 of those cases. In one its lowest site was 1.6 eV (20%) higher.", "In 15 random cases on flat metals, two more layers with a finer k-mesh and more vacuum changed barriers by a mean of 0.01 eV (2% of their mean size) and at most 0.03 eV, and adsorption energies by a mean of 0.04 eV (1% or less of their mean size) and at most 0.14 eV. In 1 case the larger cell gave no barrier. In one more the two cells' lowest sites were unlike structures, 2.8 eV apart.", "In 11 random cases on flat metals, a wider cell changed barriers by a mean of 0.01 eV (3% of their mean size) and at most 0.07 eV, and adsorption energies by a mean of 0.04 eV (1% of their mean size) and at most 0.11 eV. In one more the two cells' lowest sites were unlike structures, 1.1 eV apart."], "meanings": "An adsorption energy is from the clean slab and the free atom, and is negative where the atom binds. A barrier for hopping is the highest saddle on the lowest route that was found from the adatom's lowest site to a copy of it, less that site's energy. A structure counts as rearranged, and not as a site, if an atom of the slab has left its place, or if the adatom lies over 2 Å below where it would touch the slab from above (by covalent radii).", "energies_eV": {"barrier for hopping, in the easiest direction": {"r²SCAN+rVV10": 0.458, "PBEsol": 0.454, "RPBE": 0.429}, "adsorption energy": {"r²SCAN+rVV10": -8.146, "PBEsol": -8.357, "RPBE": -7.113}}, "agreement_between_methods": ["The barrier for hopping spans 0.029 eV among these 3 methods, or 6% of their mean size.", "The adsorption energy spans 1.244 eV among these 3 methods, or 16% of their mean size.", "They agree on the sign of each energy that more than one of them gives."], "rates_per_second": {"about": "At 25, 100, 250 and 400 °C, for crossing one copy of that saddle from the site that its barrier counts from, by transition-state theory with no tunnelling or recrossing. Every method takes r²SCAN+rVV10's prefactors, which treat the adatom alone, on a held slab, as a quantum harmonic oscillator. The prefactors haven't been checked against measurements, and an error of 0.1 eV in a barrier changes a rate 49-fold at 25 °C and 5.6-fold at 400 °C.", "hopping, in the easiest direction": {"prefactor": "2.1e12, 2.1e12, 2.1e12, 2.1e12 (from vibrations of 2.6, 2.6 and 5.8 THz at the site, and 3.2 and 5.7 THz across the saddle)", "r²SCAN+rVV10": "3.8e4, 1.4e6, 8.1e7, 7.7e8", "PBEsol": "4.4e4, 1.5e6, 8.8e7, 8.3e8", "RPBE": "1.2e5, 3.3e6, 1.5e8, 1.3e9", "fastest_over_slowest": "3.1, 2.5, 1.9, 1.6"}}, "routes_in_r²SCAN+rVV10": {"barrier for hopping, in the easiest direction": "Routes of this height span the whole plane. On the corrected potential one of them has 2 moves, of 1.6 and 1.6 Å, and advances by (-1.4, -2.4) Å."}, "sites_and_saddles_in_r²SCAN+rVV10": {"lowest site": {"place": "an hcp hollow (above an atom of the second layer)", "nearest_neighbours_A": "3 Ir at 2.48", "height_over_the_clean_slab's_outermost_atom_A": 1.92, "most_displaced_atom_of_the_slab": "Ir, by 0.13 Å", "adatom's_Bader_charge_e": 1.47, "adatom's_Hirshfeld_moment_muB": 0.0, "change_in_the_work_function_eV": -1.41, "atoms_around_the_adatom_A": "Hf 0.00 0.00 0.00; Ir 0.00 -1.66 -1.84; Ir -1.44 0.83 -1.84; Ir 1.44 0.83 -1.84; Ir -2.73 -1.57 -1.91; Ir 2.73 -1.57 -1.91; Ir 0.00 3.15 -1.91; Ir 0.00 0.00 -4.08"}, "saddle of the hop": {"energy_over_the_lowest_site_eV": 0.458, "place": "a bridge", "nearest_neighbours_A": "2 Ir at 2.41, 1 Ir at 2.85", "height_over_the_clean_slab's_outermost_atom_A": 1.94, "most_displaced_atom_of_the_slab": "Ir, by 0.14 Å", "adatom's_Bader_charge_e": 1.47, "adatom's_Hirshfeld_moment_muB": 0.0, "change_in_the_work_function_eV": -1.4, "adatom's_rough_share_of_the_motion_along_the_path": 0.91, "atoms_around_the_adatom_A": "Hf 0.00 0.00 0.00; Ir 1.48 -0.10 -1.89; Ir -1.48 -0.10 -1.89; Ir 0.00 2.21 -1.80; Ir 0.00 -2.47 -1.85; Ir 2.74 2.25 -1.92; Ir -2.74 2.25 -1.92; Ir 2.73 -2.49 -1.94; Ir -2.73 -2.49 -1.94; Ir 0.00 -0.91 -4.10"}, "other site 1": {"energy_over_the_lowest_site_eV": 0.268, "place": "an fcc hollow (above no atom of the second layer)", "nearest_neighbours_A": "3 Ir at 2.48", "height_over_the_clean_slab's_outermost_atom_A": 1.98, "most_displaced_atom_of_the_slab": "Ir, by 0.13 Å", "adatom's_Bader_charge_e": 1.47, "adatom's_Hirshfeld_moment_muB": 0.0, "change_in_the_work_function_eV": -1.43, "atoms_around_the_adatom_A": "Hf 0.00 0.00 0.00; Ir -1.41 -0.81 -1.87; Ir 0.00 1.63 -1.87; Ir 1.41 -0.81 -1.87; Ir 0.00 -3.16 -1.96; Ir -2.73 1.58 -1.96; Ir 2.73 1.58 -1.96"}}, "clean_surface": {"work_function_eV": {"r²SCAN+rVV10": 5.57, "PBEsol": 5.57, "RPBE": 5.31}, "top_layer's_d_band_centre_from_the_Fermi_level_eV": {"r²SCAN+rVV10": {"Ir": -2.32}}}, "free_atom": {"moment_muB": {"r²SCAN+rVV10": 2.0, "PBEsol": 2.0, "RPBE": 2.0}}, "run_times": ["r²SCAN+rVV10 relaxation of a bulk metal in the DFT code (1 atoms): 12 s on 8 vCPUs (AMD EPYC).", "r²SCAN+rVV10 relaxation of a clean slab (64 atoms): 551 s on 16 vCPUs (AMD EPYC).", "search for sites and paths on the learned potential PET-MAD-S v1.6.0 (65 atoms): 262 s on 8 vCPUs (AMD EPYC).", "r²SCAN+rVV10 single points that steer the search in the DFT code, 2 runs (65 atoms): 245 to 790 s each on 16 vCPUs (AMD EPYC, Intel Xeon).", "search for sites and paths on the learned potential PET-OMat-S v1.0.0, corrected to the DFT points so far, 3 runs (65 atoms): 61 to 223 s each on 8 vCPUs (AMD EPYC, Intel Xeon).", "r²SCAN+rVV10 points that settle a minimum, and its search for lower states, in the DFT code, 2 runs (65 atoms): 556 to 933 s each on 16 vCPUs (AMD EPYC).", "r²SCAN+rVV10 points that settle a saddle, and its search for lower states, in the DFT code (65 atoms): 1,210 s on 16 vCPUs (Intel Xeon).", "r²SCAN+rVV10 single point of a clean slab, with the search for lower states, in the DFT code (64 atoms): 474 s on 16 vCPUs (AMD EPYC).", "r²SCAN+rVV10 states of a free atom in the DFT code (1 atoms): 61 s on 8 vCPUs (AMD EPYC).", "r²SCAN+rVV10 single points for the adatom's vibrations in the DFT code, 2 runs (65 atoms): 458 to 488 s each on 16 vCPUs (AMD EPYC 9755, Intel Xeon).", "PBEsol relaxation of a bulk metal in the DFT code (1 atoms): 8 s on 8 vCPUs (AMD EPYC).", "PBEsol relaxation of a clean slab, 2 runs (64 atoms): 17 to 185 s each on 16 vCPUs (AMD EPYC).", "PBEsol single point of a clean slab, with the search for lower states, in the DFT code (64 atoms): 175 s on 16 vCPUs (AMD EPYC).", "PBEsol states of a free atom in the DFT code (1 atoms): 22 s on 8 vCPUs (AMD EPYC).", "PBEsol points that settle a minimum, and its search for lower states, in the DFT code, 2 runs (65 atoms): 265 to 443 s each on 16 vCPUs (Intel Xeon).", "PBEsol points that settle a saddle, and its search for lower states, in the DFT code (65 atoms): 307 s on 16 vCPUs (Intel Xeon).", "RPBE relaxation of a bulk metal in the DFT code (1 atoms): 9 s on 8 vCPUs (AMD EPYC).", "RPBE relaxation of a clean slab, 2 runs (64 atoms): 16 to 190 s each on 16 vCPUs (AMD EPYC).", "RPBE single point of a clean slab, with the search for lower states, in the DFT code (64 atoms): 210 s on 16 vCPUs (AMD EPYC).", "RPBE states of a free atom in the DFT code (1 atoms): 27 s on 8 vCPUs (AMD EPYC).", "RPBE points that settle a minimum, and its search for lower states, in the DFT code, 2 runs (65 atoms): 191 to 225 s each on 16 vCPUs (AMD EPYC).", "RPBE points that settle a saddle, and its search for lower states, in the DFT code (65 atoms): 849 s on 16 vCPUs (Intel Xeon)."]}